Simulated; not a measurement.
{"formula": "Ag2PbCuF8", "space_group": "P-1", "property": "effective masses", "method": {"name": "r²SCAN without spin–orbit coupling or phonons, as the bare bands' conductivity masses, averaged over each edge's carriers at 300 K", "program": "The DFT code and BoltzTraP2 26.3.1", "known_error": "We have no test on magnets or on bands as narrow as its holes', whose masses depend strongly on the functional, and whose real carriers often hop as small polarons."}, "notes": ["A carrier's mass is the harmonic mean over directions.", "The distance to the next band is the least at one k-point, among the states within 0.1 eV of the edge.", "The moments are held in their order, which a real crystal may have lost at 300 K. Another order, even of nearly the same energy, can halve or double a heavy mass.", "The remaining notes are on the crystal's structure and ground state.", "r²SCAN can choose the wrong magnetic order, or give one to a crystal that really has none."], "caution": "Some of these results are doubtful; see the notes after them.", "values": {"electron_mass_mₑ": 2.4, "electron_masses_by_direction_mₑ": {"at 17° from [1−10]": 1.3, "at 14° from [11−1]": 2.2, "at 3° from [101]": 49}, "electron_density_of_states_mass_mₑ": 5.4, "effective_density_of_conduction_states_at_300_K_per_cm3": 3.2e+20, "distance_to_the_next_conduction_band_of_its_spin_eV": 0.23, "hole_mass_mₑ": 3.5, "hole_masses_by_direction_mₑ": {"at 2° from [10−1]": 1.6, "at 25° from [101]": 5.6, "at 3° from the normal to the ac plane": 19}, "hole_density_of_states_mass_mₑ": 4.8, "effective_density_of_valence_states_at_300_K_per_cm3": 2.7e+20, "distance_to_the_next_valence_band_of_its_spin_eV": 0.31}, "structure": {"cell": {"a": 4.741, "b": 5.214, "c": 7.189, "alpha": 82.87, "beta": 90.47, "gamma": 87.94}, "sites": [["Ag", "2i", 0.4776, 0.4781, 0.2708], ["Pb", "1a", 0, 0, 0], ["Cu", "1b", 0, 0, 0.5], ["F", "2i", 0.165, 0.7674, 0.3056], ["F", "2i", 0.1597, 0.7892, 0.7218], ["F", "2i", 0.3056, 0.224, 0.4887], ["F", "2i", 0.3958, 0.2735, 0.9658]], "relaxed_in": "r²SCAN", "starting_structure": "a calculated one from the Alexandria database"}, "ground_state": {"method": "r²SCAN", "program": "dft", "energy_above_hull_meV_per_atom": 48, "magnetic_order": "antiferromagnetic"}, "notes_on_the_results": {"notes": ["The gap of these bands, 0.36 eV, is well under HSE06's, 1.91, but HSE06 can overstate the gaps of such compounds, so either may be the nearer.", "The magnetic cell is twice as large as the crystal's primitive cell. That folds the bands, so the next band can be the same one, brought from another wavevector.", "The remaining notes are on the crystal's structure and ground state.", "Without a U, the gap in r²SCAN of a compound with moments on an open d shell can be several times too narrow."]}, "run_times": {"this_property": ["r²SCAN single point with band energies, 6 runs (24 atoms, 120 k-points, spin-polarised): from 30 s (bands at 1 k-point) to 3.5 min (bands at 320 k-points) on 16 vCPUs (Intel Xeon), summing to 10 min.", "BoltzTraP2, band interpolation and Boltzmann transport (24 atoms, 8 bands, 614 irreducible k-points): 8 s on 4 vCPUs (Intel Xeon).", "Together these used 2.7 vCPU-hours."]}}